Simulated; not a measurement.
{"formula": "Cu2SnSeS2", "space_group": "Cmc2_1", "property": "orbital make-up of the electronic states", "method": {"name": "r²SCAN, with Löwdin's projections of the states", "program": "our DFT code", "known_error": "In our tests on 61 crystals, our DFT code and VASP agreed within 0.05 eV on a centre and 1 point on a share nine times in ten, but another choice of orbitals often changes a share by 10 to 60% of itself, and typically moves a centre by 0.1 eV, or by 0.3 for an early metal's d and 0.7 for a metal's p."}, "notes": ["Our DFT code projects the states on free atoms' orbitals, made orthogonal by Löwdin's method, and our own script averages over energy, so counts and shares are approximate.", "A shell's centre is the mean energy of the middle 80% of its filled states, over all its element's atoms, and its marks are the means around their 10% and 90% points. Its count includes its share of the bonds, so a formally empty shell has one too.", "Energies are from the Fermi level, and states are counted down to −12 eV, or −17 for Sn 5s, Sn 5p, Se 4p and S 3p. A shell may have gaps between its marks, so its centre is a mean and needn't be a level. Weight in a distant band can pull a mark far out, and the centre too.", "Densities of states are of both spins, and are converged to about 5%, except beside narrow peaks and in dips. Those at the Fermi level are averaged over about 0.1 eV, so beside a steep edge they take in its tail.", "The rest of the states lies in shells that aren't named, such as most elements' outer s, or in no orbital, as between the atoms. Most metals' empty p shells aren't projected on, so their neighbours' counts and shares take in part of that weight.", "These states are calculated without spin–orbit coupling, which would split Se 4p and Sn 5p.", "The remaining notes are on the crystal's structure and ground state.", "r²SCAN puts Cu's and Ag's filled d levels too high, so such a compound's gap is typically 0.6 to 1.1 eV too narrow, and can close."], "values": {"filled_shells": {"Cu 3d": {"electrons_per_atom": 9.7, "centre_eV": -2.18, "lower_mark_eV": -4.2, "upper_mark_eV": -1.1}, "Sn 5s": {"electrons_per_atom": 1.3, "centre_eV": -8.98, "lower_mark_eV": -14.8, "upper_mark_eV": -4.1}, "Sn 5p": {"electrons_per_atom": 2.0, "centre_eV": null, "lower_mark_eV": null, "upper_mark_eV": -1.9}, "Se 4p": {"electrons_per_atom": 4.6, "centre_eV": -4.36, "lower_mark_eV": -7.0, "upper_mark_eV": -1.4}, "S 3p": {"electrons_per_atom": 4.8, "centre_eV": -4.35, "lower_mark_eV": -6.4, "upper_mark_eV": -1.1}}, "states_at_the_fermi_level_per_eV_per_atom": 0.004, "mean_states_per_eV_per_atom_in_ranges_from_the_fermi_level": {"−1.5 to 0 eV": 0.71, "−0.3 to 0 eV": 0.15, "0 to 0.3 eV": 0.002, "0 to 1.5 eV": 0.22}, "shares_at_the_fermi_level_percent": {"Cu 3d": 47, "S 3p": 38, "Se 4p": 10, "Sn 5p": 2, "Sn 5s": 1, "the rest": 3}, "states_at_the_fermi_level_per_eV_per_atom_of_its_element": {"Cu 3d": 0.006, "Sn 5s": 0.0, "Sn 5p": 0.0, "Se 4p": 0.003, "S 3p": 0.005}}, "structure": {"cell": {"a": 11.632, "b": 6.73, "c": 6.45}, "sites": [["Cu", "8b", 0.1801, 0.1549, 0], ["Sn", "4a", 0, 0.31, 0.4666], ["Se", "4a", 0, 0.3097, 0.8744], ["S", "8b", 0.1775, 0.1558, 0.3555]], "relaxed_in": "r²SCAN", "starting_structure": "a calculated one from the Alexandria database"}, "ground_state": {"method": "r²SCAN", "program": "our DFT code", "energy_above_hull_meV_per_atom": 31, "magnetic_order": "none"}, "notes_on_the_results": {"notes": ["Part of Sn 5p lies far down, among the s bands, which pull its lower mark down to −14.3 eV, and can pull its centre too, which comes out at −6.44 eV, so neither is given as a value.", "Within 1.5 eV of the Fermi level the density of states, per eV and atom and averaged over about 0.1 eV, is highest (1.70) at the lower end of that range. Within 1.5 eV of the Fermi level it is lowest (0.000) at +1.45 eV."]}, "run_times": {"this_property": ["Our DFT code, r²SCAN single point with density of states (12 atoms, 6×6×6 k-mesh, 1,210-point k-mesh for the density of states): 44 s on 16 vCPUs (AMD EPYC)."]}}